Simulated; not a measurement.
{"formula": "Ca11Mn2N10", "space_group": "Cm", "property": "orbital make-up of the electronic states", "method": {"name": "r²SCAN, with Löwdin's projections of the states", "program": "our DFT code", "known_error": "In our tests on 61 crystals, our DFT code and VASP agreed within 0.05 eV on a centre and 1 point on a share nine times in ten, but another choice of orbitals often changes a share by 10 to 60% of itself, and typically moves a centre by 0.1 eV, or by 0.3 for an early metal's d and 0.7 for a metal's p."}, "notes": ["Our DFT code projects the states on free atoms' orbitals, made orthogonal by Löwdin's method, and our own script averages over energy, so counts and shares are approximate.", "A shell's centre is the mean energy of the middle 80% of its filled states, over all its element's atoms, and its marks are the means around their 10% and 90% points. Its count includes its share of the bonds, so a formally empty shell has one too.", "What a shell has below the lowest energy that is counted, as in the 2s bands of N, O and F, is left out, so its count can be short.", "Energies are from the valence-band top, and states are counted down to −12 eV. A shell may have gaps between its marks, so its centre is a mean and needn't be a level. Weight in a distant band can pull a mark far out, and the centre too.", "The shares of the highest filled and the lowest empty state are means over any states that are degenerate with them. Those within 0.3 eV can differ, since a flatter band nearby can outweigh that state.", "The rest of the states lies in shells that aren't named, such as most elements' outer s, or in no orbital, as between the atoms. Most metals' empty p shells aren't projected on, so their neighbours' counts and shares take in part of that weight.", "The empty d shell of Ca is projected on for the shares, and not for the counts.", "The d shell of Ca is wide enough to take in part of the neighbours' states, so its weight in the filled states can be too high.", "The remaining notes are on the crystal's structure and ground state.", "r²SCAN can choose the wrong magnetic order, or give one to a crystal that really has none."], "caution": "The crystal's structure or ground state is in some doubt; see the notes after the results.", "values": {"filled_shells": {"Mn 3d": {"electrons_per_atom": 5.3, "centre_eV": -3.29, "lower_mark_eV": -4.9, "upper_mark_eV": -0.6}, "N 2p": {"electrons_per_atom": 4.6, "centre_eV": -2.41, "lower_mark_eV": -4.4, "upper_mark_eV": -0.9}}, "shares_within_0.3_eV_of_the_valence_band_top_percent": {"N 2p": 46, "Mn 3d": 41, "Ca 3d": 10, "the rest": 3}, "shares_within_0.3_eV_of_the_conduction_band_bottom_percent": {"Mn 3d": 49, "N 2p": 36, "Ca 3d": 12, "the rest": 4}, "shares_of_the_highest_filled_state_percent": {"N 2p": 58, "Mn 3d": 29, "Ca 3d": 10, "the rest": 3}, "shares_of_the_lowest_empty_state_percent": {"Mn 3d": 47, "N 2p": 33, "Ca 3d": 16, "the rest": 4}, "other_spins_edge_below_the_valence_band_top_eV": 0.3, "other_spins_edge_above_the_conduction_band_bottom_eV": 0.59, "top_and_bottom_have_opposite_spins": false}, "structure": {"cell": {"a": 6.326, "b": 10.414, "c": 12.294, "beta": 93.58}, "sites": [["Ca", "2a", 0, 0, 0], ["Ca", "2a", -0.2027, 0, 0.6373], ["Ca", "2a", 0.2183, 0, 0.2556], ["Ca", "4b", 0.2068, 0.2152, 0.5026], ["Ca", "4b", 0.315, 0.305, 0.2477], ["Ca", "4b", 0.3983, 0.1935, 1.0167], ["Ca", "4b", 0.2519, 0.1965, 0.7558], ["Mn", "2a", 0.6283, 0, 0.3849], ["Mn", "2a", 0.5857, 0, 0.8778], ["N", "2a", 0.3122, 0, 0.8928], ["N", "2a", 0.8861, 0, 0.3657], ["N", "4b", 0.1051, 0.166, 0.1313], ["N", "4b", -0.0389, 0.1965, 0.6329], ["N", "4b", 0.2061, 0.3575, 0.9012], ["N", "4b", 0.4854, 0.1422, 0.3669]], "relaxed_in": "r²SCAN", "starting_structure": "a calculated one from the Materials Project"}, "ground_state": {"method": "r²SCAN", "program": "our DFT code", "energy_above_hull_meV_per_atom": 79, "magnetic_order": "ferromagnetic", "kind_of_order_is_decided_in_this_method": false}, "notes_on_the_results": {"notes": ["The remaining notes are on the crystal's structure and ground state.", "The crystal's relaxation moved far from the starting structure.", "The magnetic order is undecided, since the lowest states are too close to rank with confidence.", "Without a U, the gap in r²SCAN of a compound with moments on an open d shell can be several times too narrow."]}, "run_times": {"this_property": ["Our DFT code, r²SCAN single point with density of states, 2 runs (23 atoms, 108 k-points, 605-point k-mesh for the density of states, spin-polarised): 4.5 to 5.4 min each on 16 vCPUs (AMD EPYC).", "Of these, the runs added for the analysis of the shells (methods run: r²SCAN) used 72 vCPU-minutes.", "Of these, the runs added for the analysis of the band edges (methods run: r²SCAN) used 86 vCPU-minutes.", "A calculation may also rest on runs that weren't added for it."]}}